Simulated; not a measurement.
{"formula": "NaLiAc2Te4", "space_group": "P2/m", "property": "relaxed structure and formation energy", "method": {"name": "r²SCAN+rVV10", "program": "dft", "known_error": "On compounds with a large volume per atom in our tests, it missed measured formation enthalpies by 0.06 eV per atom and volumes by 1.7% on average."}, "notes": ["A learned potential took the relaxation's first steps, and DFT finished it. No distortion of lower symmetry was looked for, except any that an order of spins or orbitals brings, so the crystal may be unstable against one.", "The values with spin–orbit coupling rest on a further run, with no atom moved. All the others leave it out.", "The hull is built from a list of measured and predicted phases of these elements, in the same method. Most of those were relaxed by a learned potential and then loosely by DFT, which in a few left the potential's cell as it was.", "A label such as Ac1 counts that element's sites, in the structure's order.", "The formation energy is relative to bcc Na, bcc Li, fcc Ac and trigonal Te.", "Our list of phases has no other structure of this formula, so none was compared.", "Actinium has no stable isotope, so this crystal is radioactive.", "The gap in r²SCAN+rVV10 is typically 20 to 30% too narrow, by our tests.", "With spin–orbit coupling a gap in r²SCAN+rVV10 is usually too narrow, so it needn't be nearer the real one than the gap without."], "values": {"formation_energy_eV_per_atom": -1.612, "energy_above_hull_meV_per_atom": 45, "cohesive_energy_eV_per_atom": 4.17, "band_gap_eV": 1.75, "gap_is_direct": false, "least_direct_gap_eV": 1.77, "density_g_per_cm3": 5.89, "volume_Å3_per_atom": 35.01, "magnetic_order": "none", "formation_energy_with_spin_orbit_eV_per_atom": -1.605, "band_gap_with_spin_orbit_eV": 1.56, "least_direct_gap_with_spin_orbit_eV": 1.58, "dimensions_of_bonding": 3, "is_polar": false, "nearest_neighbours_Å": {"Li–Te": 3.21, "Na–Te": 3.24, "Ac–Te": 3.31}, "neighbours": {"Na": "6 Te at 3.24 Å [NaTe₆ octahedron, angles 86 to 94°]", "Li": "6 Te at 3.21 Å [LiTe₆ octahedron, angles 86 to 94°]", "Ac1": "6 Te at 3.34 Å [AcTe₆ octahedron]", "Ac2": "6 Te at 3.31 Å [AcTe₆ octahedron]", "Te1": "2 Li at 3.21 Å, 1 Na at 3.24 Å and 3 Ac (1 at 3.31 and 2 at 3.34 Å)", "Te2": "1 Li at 3.21 Å, 2 Na at 3.24 Å and 3 Ac (2 at 3.31 and 1 at 3.34 Å)"}, "lowest_mixture_of_other_formulas": [{"formula": "NaAc5Te8", "space_group": "I-4", "share_of_atoms": 0.7, "formation_energy_eV_per_atom": -1.866, "structure_is_from": "Alexandria"}, {"formula": "NaLiTe", "space_group": "Pnma", "share_of_atoms": 0.225, "formation_energy_eV_per_atom": -1.166, "structure_is_from": "the Materials Project"}, {"formula": "Li2Te", "space_group": "Fm-3m", "share_of_atoms": 0.075, "formation_energy_eV_per_atom": -1.178, "structure_is_from": "the Materials Project"}], "energy_above_that_mixture_meV_per_atom": 45}, "structure": {"cell": {"a": 7.768, "b": 4.715, "c": 8.166, "beta": 110.51}, "sites": [["Na", "1a", 0, 0, 0], ["Li", "1f", 0, 0.5, 0.5], ["Ac", "1e", 0.5, 0.5, 0], ["Ac", "1g", 0.5, 0, 0.5], ["Te", "2m", 0.2372, 0, 0.7429], ["Te", "2n", 0.2396, 0.5, 0.2494]], "relaxed_in": "r²SCAN+rVV10", "before_relaxation": {"source": "a calculated one from the Alexandria database", "space_group": "P2/m", "cell": {"a": 7.836, "b": 4.742, "c": 8.215, "beta": 110.48}, "sites": [["Na", "1a", 0, 0, 0], ["Li", "1f", 0, 0.5, 0.5], ["Ac", "1e", 0.5, 0.5, 0], ["Ac", "1g", 0.5, 0, 0.5], ["Te", "2m", 0.2393, 0, 0.743], ["Te", "2n", 0.2423, 0.5, 0.2507]]}}, "notes_on_the_results": {"notes": ["Through its 6 Te, Na shares edges with 2 Na, 4 Li and 6 Ac, and corners with 6 Ac. Through its 6 Te, Li shares edges with 4 Na, 2 Li and 6 Ac, and corners with 6 Ac. Through its 6 Te, Ac1 shares edges with 4 Na, 2 Li and 6 Ac, and corners with 6 Li. Through its 6 Te, Ac2 shares edges with 2 Na, 4 Li and 6 Ac, and corners with 6 Na.", "No moments survive from a start with parallel spins.", "The band gap is indirect, from Γ to the zone-boundary point k = (0.5, 0.5, −0.5). The least direct gap lies at Γ. Here k is in the reciprocal axes of the conventional cell."]}, "run_times": {"relaxation_and_ground_state": ["The learned potential PET-MAD, first guess at the structure, which DFT may not use (8 atoms): 8 s on 4 vCPUs (AMD EPYC).", "r²SCAN+rVV10 single point, 2 runs (8 atoms): 26 s (24 k-points) and 75 s (36 k-points, spin-polarised) on 4 vCPUs (Intel Xeon).", "r²SCAN+rVV10 relaxation (8 atoms, 36 k-points, 8 steps): 2.9 min on 4 vCPUs (Intel Xeon).", "r²SCAN+rVV10 relaxation (8 atoms, 140 k-points, 4 steps): 38 s on 16 vCPUs (Intel Xeon).", "r²SCAN+rVV10 single point with band energies (8 atoms, 36 k-points, bands at 96 k-points): 15 s on 16 vCPUs (Intel Xeon).", "r²SCAN+rVV10 single point with band energies (8 atoms, 36 k-points, bands at 21 k-points): 36 s on 4 vCPUs (Intel Xeon).", "r²SCAN+rVV10+SOC single point with band energies, 2 runs (8 atoms, 24 k-points): 40 s (bands at 13 k-points) and 4.2 min (with a search for the band edges over many further k-points) on 16 vCPUs (Intel Xeon).", "Together these used 1.9 vCPU-hours."]}}